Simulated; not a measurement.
{"formula": "La2Pd4InGa", "space_group": "P-3m1", "property": "optical response and colour of a metal", "method": {"name": "r²SCAN", "program": "dft", "known_error": "In our tests on 21 metals, its reflectance near 633 nm missed the measured one by 4 percentage points in the median, but by 19 to 28 in copper, TiN and AuAl₂, and in an earlier test by 38 in VN."}, "notes": ["The spectrum is that of independent particles, without local fields or spin–orbit coupling. The free electrons' damping isn't calculated, but taken as 0.1 eV. The transitions between bands are smeared by 0.1 eV, and their lifetimes, which would smooth peaks and dips, are left out.", "A reflectance is a flat surface's at normal incidence, and the colour is that of its mirror reflection in daylight. They and ε are means over polarisations. The film is free-standing and has that mean ε, and the sunlight is AM1.5G. The sphere is far smaller than the wavelength, and a value for a range is a mean over photon energy. The dip is the lowest clear local minimum from 390 to 750 nm, and its place is only rough.", "r²SCAN misplaces the f levels of La, so the transitions from or to them are unreliable.", "The lowest plasmon is taken as the first energy at which ε₁ rises through zero with an ε₂ under 2, or under 5 if that zero is sharp. The strongest peak of energy loss can lie far higher. Over 8 eV ε₁ often grazes zero, so the plasmon can be many eV wide, and another zero could have counted. Its energy hasn't been tested against measurement."], "values": {"unscreened_plasma_energy_of_free_electrons_eV": 4.78, "least_unscreened_plasma_energy_over_polarisations_eV": 3.36, "polarisation_of_plasmon_and_onset": "across c", "lowest_plasmon_eV": 10.49, "interband_onset_eV": null, "reflectance_percent": {"450 nm": 37, "550 nm": 35, "633 nm": 52, "650 nm": 56}, "permittivity_at_633_nm": {"ε1": -4.4, "ε2": 8.3}, "dip_in_reflectance": {"wavelength_nm": 530, "reflectance_percent": 35}, "interband_ε2": {"0.5 eV": 74, "0.75 eV": 37, "1 eV": 20, "1.25 eV": 13, "1.5 eV": 11, "2 eV": 7.5, "3 eV": 9.8, "5 eV": 7.3}, "plasmonic_quality_−ε1/ε2_at_633_nm": 0.54, "colour_CIELAB": {"L*": 69, "a*": 11, "b*": 2, "C*": 11}, "sunlight_absorbed_by_an_opaque_piece_percent": 40, "daylight_through_a_10_nm_film_percent": 48, "width_of_hyperbolic_range_eV": 0.0, "absorption_of_a_small_sphere_in_water_um2_per_um3": {"400 to 700 nm": 24, "700 to 1350 nm": 6.0}, "mean_interband_ε2_from_800_to_2500_nm": 26}, "structure": {"cell": {"a": 4.558, "c": 9.497}, "sites": [["La", "2d", "1/3", "2/3", 0.2548], ["Pd", "2d", "1/3", "2/3", 0.568], ["Pd", "2d", "1/3", "2/3", 0.9226], ["In", "1a", 0, 0, 0], ["Ga", "1b", 0, 0, 0.5]], "relaxed_in": "r²SCAN", "starting_structure": "a calculated one from the Open Quantum Materials Database"}, "ground_state": {"method": "r²SCAN", "program": "dft", "energy_above_hull_meV_per_atom": 29, "magnetic_order": "none"}, "notes_on_the_results": {"notes": ["The free electrons' plasma energy is 4.78 eV (5.3 across c and 3.4 along c). The plasmon is given for light polarised across c, where the crystal conducts best. That polarisation's ε₁ first rises through zero at 2.13 eV, but with an ε₂ of 6.0 that is too damped to count as a plasmon. The lowest zero that is sharp, or has little loss, is the plasmon at 10.49 eV.", "Up to 8 eV, the mean ε₂ of the transitions between bands has a local peak of 12 at 3.4 eV. For light polarised across c, the ε₂ of the transitions between bands is already over 1 at 0.3 eV, the lowest energy that is looked at, so no onset is given. A clear window, in which it stays under 1 just above the plasmon, is looked for only where the plasmon lies under 5 eV.", "At 633 nm, by axis, ε is −3.0 + 5.3i across c and −7.3 + 14i along c. Depending on the polarisation, it reflects 48% across c and 61% along c, a contrast of 12 points by the unrounded values.", "Between 0.5 and 5 eV, a small sphere of it in water absorbs with its most prominent peak at 1.96 eV, where its cross-section for each volume is 31 μm² per μm³ and ε is −3.0 + 5.3i for the polarisation that absorbs most. By 5 eV that cross-section has risen further, to 66. The sphere's plasmon needs ε₁ near −3.5 and a small ε₂.", "From 6.39 eV to 7.07 eV, ε₁ is negative for one polarisation and positive for another, and that is the widest of several such stretches. But to count as hyperbolic it has to be larger in size than ε₂ in both, and no such range is 0.05 eV wide. Within that stretch it comes nearest at 6.72 eV, where ε is −1.9 + 3.3i across c and 0.64 + 5.3i along c."]}, "run_times": {"this_property": ["r²SCAN single point with independent-particle optics (8 atoms, 450 k-points, 155 bands, k·p interpolation between the k-points): 88 s on 4 vCPUs (AMD EPYC)."]}}